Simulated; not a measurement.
{"formula": "BaV2SiO8", "space_group": "C2/m", "property": "Bader charges", "method": {"name": "r²SCAN, with Bader's analysis of the density", "program": "our DFT code", "known_error": "In our tests on over 100 crystals, our DFT code's and VASP's mean charges of an element differed by 0.01 e in the median, and by about 0.3 e at most, in perchlorates, where our DFT code's match a calculation with all the electrons."}, "notes": ["Sites are numbered by element in the order of the structure's list, and are given only where an element's atoms differ by 0.05 e or more.", "A Bader charge is not an oxidation state: in a salt it's usually smaller, and in an alloy it also counts how the atoms share the space.", "Our own script averages the atoms' charges, and gives any maximum of the density on a bond between two like atoms of a non-metal or metalloid to those atoms.", "The remaining notes are on the crystal's structure and ground state.", "In our tests on thirteen oxides of pentavalent V, the gap in r²SCAN was from 13% narrower than the measured one to 30% wider, and more often wider."], "values": {"mean_charges_e": {"Ba": 1.7, "V": 2.28, "Si": 3.35, "O": -1.2}, "charges_of_unlike_sites_e": {"O1": -1.19, "O2": -1.04, "O3": -1.29}, "mean_basin_volumes_Å3": {"Ba": 25.0, "V": 7.6, "Si": 2.5, "O": 15.5}}, "structure": {"cell": {"a": 8.482, "b": 5.352, "c": 7.475, "beta": 93.79}, "sites": [["Ba", "2a", 0, 0, 0], ["V", "4i", 0.3666, 0, 0.6966], ["Si", "2c", 0, 0, 0.5], ["O", "4i", 0.2053, 0, 0.5529], ["O", "4i", 0.3201, 0, 0.9088], ["O", "8j", 0.0219, 0.2308, 0.332]], "relaxed_in": "r²SCAN", "starting_structure": "a calculated one from the Open Quantum Materials Database"}, "ground_state": {"method": "r²SCAN", "program": "our DFT code", "energy_above_hull_meV_per_atom": 35, "magnetic_order": "none"}, "run_times": {"this_property": ["Our DFT code, r²SCAN single point with Bader charges (12 atoms, 240 k-points): 17 s on 4 vCPUs (AMD EPYC)."]}}